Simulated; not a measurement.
{"formula": "BaMoO4", "space_group": "I4_1/a", "property": "point defect", "of": {"defect": "O vacancy"}, "method": {"name": "DD-RSH-CAM supercell at one k-point, with the atoms held where r²SCAN left them after a search in PBEsol, and corrected for its size", "program": "VASP 6.6.1, with our DFT code for the band gap and the permittivities, and pydefect 0.10.1 for the correction", "known_error": "Seven anion vacancies' levels were 0.2 eV from measured ones on average."}, "notes": ["Charges from +2 to −2 were calculated, in a supercell of 60 atoms whose images lie 10.9 Å apart. There, at one mean-value k-point, away from Γ, VASP relaxed nine defect structures with PBEsol, and then, with r²SCAN, the best at each charge that the defect held. A relaxation stops, often at its first step in the second functional, once it is predicted to gain under 4 meV more in the first or 8 meV in the second, and that gain is counted. One that runs out of steps may have up to 50 meV left. The size correction (after Kumagai and Oba) uses a static permittivity of 8.0 to 10.2 by axis.", "VASP then ran DD-RSH-CAM on four of the defect's structures and on the perfect cell, with the atoms held. Those are the states that were stable in r²SCAN or might become so, and the hybrid hasn't tested any other charge. The valence-band top is the perfect cell's highest level, moved by r²SCAN's step from its k-point to the true top, and the gap of 7.4 eV is DD-RSH-CAM's by our DFT code. DD-RSH-CAM's share of exact exchange falls from 100% at short range to 30% at long range, which is the inverse of the crystal's electronic permittivity, and is half way between at 0.4 Å. Where a band edge is made of d levels whose shell isn't full, DD-RSH-CAM's gap can be far too wide: by 1 to 3 eV in the monoxides from MnO to NiO (Liu et al., 2020, J. Phys.: Condens. Matter 32, 015502). In our tests it is 0.7 eV too wide in TiO₂, whose shell is empty, and in LiCoO₂, whose cobalt has no moment, it is 6.5 eV where HSE06 gives 4.2.", "Only the nearest neighbours are listed, so longer bonds may be left out.", "The remaining notes are on the crystal's structure and ground state.", "In a wide-gap oxide of Ti, V, Nb, Ta, Mo or W, the gap in r²SCAN is typically 0 to 15% below the measured edge of absorption, by our tests."], "caution": "Some of these results are doubtful; see the notes after them.", "values": {"host_band_gap_eV": 7.45, "stable_charges": [2, 0, -1], "transition_levels": [{"charges": "+2/0", "above_valence_band_eV": 4.71, "below_conduction_band_eV": 2.74}, {"charges": "0/-1", "above_valence_band_eV": 6.68, "below_conduction_band_eV": 0.76}]}, "structure": {"origin_choice": 2, "cell": {"a": 5.616, "c": 12.758}, "sites": [["Ba", "4a", 0, 0.25, 0.125], ["Mo", "4b", 0, 0.25, 0.625], ["O", "16f", 0.1208, 0.0177, 0.7025]], "relaxed_in": "r²SCAN", "starting_structure": "a measured one from the Crystallography Open Database"}, "ground_state": {"method": "r²SCAN", "program": "our DFT code", "energy_above_hull_meV_per_atom": 0, "magnetic_order": "none"}, "notes_on_the_results": {"notes": ["As the Fermi level rises through the gap, the defect's charge goes from +2 to 0, then −1. (+2/0) lies 4.71 eV above the valence-band top and 2.74 eV below the conduction-band bottom. It takes more than one electron at once (negative U), and there the charge +1 lies 0.16 eV higher. (0/−1) lies 6.68 eV above the valence-band top and 0.76 eV below the conduction-band bottom.", "Counting from the valence-band top, the study from r²SCAN's energies, in HSE06's gap of 5.6 eV, has (+2/0) at 3.57 eV; (0/−1) at 5.34 eV. That puts (+2/0) 2.01 eV and (0/−1) 0.24 eV below HSE06's conduction-band bottom.", "At a charge of +2, one O atom nearby moves 2.6 Å, into the empty site (so that the vacancy is then on that atom's site), and then has 1 Mo at 1.73 Å. At a charge of 0, its nearest Mo (at first 1.77 Å away) moves about 0.1 Å outwards. At a charge of −1, with one unpaired electron and 88% of the atoms' spin on one Mo, its nearest Mo (at first 1.77 Å away) moves about 0.1 Å outwards.", "At a charge of +2, DD-RSH-CAM leaves a force of 1.9 eV/Å, net of any in the perfect cell, on an atom, so that state might gain up to some tenths of an eV by relaxing.", "In the study in r²SCAN, the last electron at a charge of −1 is bound hardly more deeply, if at all, than one that traps itself in the perfect crystal, which gains 0.88 eV with its self-interaction avoided. So it may belong or pass to the host, and that charge may not be stable.", "The remaining notes are on the crystal's structure and ground state.", "Learned potentials relaxed some other structures of this formula and put them higher, and DFT didn't calculate them, so one may still be lower."]}, "run_times": {"this_property": ["Our DFT code, r²SCAN DFPT permittivity and Born charges with their ground state (12 atoms, 4×4×4 k-mesh, 4×4×4 k-mesh for the density and further k-points of its own for the field's response): 9 s on 16 vCPUs (AMD EPYC).", "Our DFT code, RPA@r²SCAN dielectric matrix at one q-point with its ground state (12 atoms, 4 k-points, 839 empty bands, 150 eV screening cutoff): 13 s on 16 vCPUs (AMD EPYC).", "Our DFT code, DD-RSH-CAM single point (12 atoms, 32 k-points): 22 s on 16 vCPUs (AMD EPYC).", "Our DFT code, DD-RSH-CAM's screened stand-in single point with band energies (12 atoms, 32 k-points, bands at 1 k-point): 33 s on 16 vCPUs (AMD EPYC).", "Our DFT code, r²SCAN single point (12 atoms, 4×4×4 k-mesh): 4 s on 4 vCPUs (AMD EPYC).", "Our DFT code, HSE06 single point with band energies (12 atoms, 32 k-points, bands at 1 k-point): 16 s on 16 vCPUs (AMD EPYC).", "Our DFT code, r²SCAN single point with band energies (12 atoms, 5×5×5 k-mesh, bands at 4 k-points): 7 s on 4 vCPUs (Intel Xeon).", "Our DFT code, r²SCAN DFPT Γ-point phonons, permittivity and Born charges with their ground state (12 atoms, 4×4×4 k-mesh, 4×4×4 k-mesh for the density and further k-points of its own for the field's response): 12 s on 16 vCPUs (AMD EPYC).", "pydefect, finite-size charge corrections, 13 runs: 2 to 3 s each on 4 vCPUs (AMD EPYC), summing to 27 s.", "Its runs, timed or not, include those on the perfect crystal, and the semilocal search for the defect's structures."]}}